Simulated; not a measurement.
{"formula": "NbVGeC", "space_group": "P-3m1", "property": "orbital make-up of the electronic states", "method": {"name": "r²SCAN, with Löwdin's projections of the states", "program": "our DFT code", "known_error": "In our tests on 61 crystals, our DFT code and VASP agreed within 0.05 eV on a centre and 1 point on a share nine times in ten, but another choice of orbitals often changes a share by 10 to 60% of itself, and typically moves a centre by 0.1 eV, or by 0.3 for an early metal's d and 0.7 for a metal's p."}, "notes": ["Our DFT code projects the states on free atoms' orbitals, made orthogonal by Löwdin's method, and our own script averages over energy, so counts and shares are approximate.", "A shell's centre is the mean energy of the middle 80% of its filled states, over all its element's atoms, and its marks are the means around their 10% and 90% points. Its count includes its share of the bonds, so a formally empty shell has one too.", "Energies are from the Fermi level, and states are counted down to −17 eV. A shell may have gaps between its marks, so its centre is a mean and needn't be a level. Weight in a distant band can pull a mark far out, and the centre too.", "Densities of states are of both spins, and are converged to about 5%, except beside narrow peaks and in dips. Those at the Fermi level are averaged over about 0.1 eV, so beside a steep edge they take in its tail.", "The rest of the states lies in shells that aren't named, such as most elements' outer s, or in no orbital, as between the atoms. Most metals' empty p shells aren't projected on, so their neighbours' counts and shares take in part of that weight."], "values": {"filled_shells": {"Nb 4d": {"electrons_per_atom": 4.1, "centre_eV": -3.62, "lower_mark_eV": null, "upper_mark_eV": -0.7}, "V 3d": {"electrons_per_atom": 3.9, "centre_eV": -2.65, "lower_mark_eV": -6.5, "upper_mark_eV": -0.5}, "Ge 4s": {"electrons_per_atom": 1.4, "centre_eV": -9.05, "lower_mark_eV": -11.1, "upper_mark_eV": -5.0}, "Ge 4p": {"electrons_per_atom": 2.8, "centre_eV": -3.51, "lower_mark_eV": -7.4, "upper_mark_eV": -1.3}, "C 2p": {"electrons_per_atom": 3.2, "centre_eV": -4.68, "lower_mark_eV": -6.1, "upper_mark_eV": -3.1}}, "states_at_the_fermi_level_per_eV_per_atom": 0.5, "mean_states_per_eV_per_atom_in_ranges_from_the_fermi_level": {"−1.5 to 0 eV": 0.43, "−0.3 to 0 eV": 0.4, "0 to 0.3 eV": 0.56, "0 to 1.5 eV": 0.77}, "shares_at_the_fermi_level_percent": {"V 3d": 52, "Nb 4d": 28, "Ge 4p": 11, "C 2p": 4, "Ge 4s": 2, "the rest": 2}, "states_at_the_fermi_level_per_eV_per_atom_of_its_element": {"Nb 4d": 0.57, "V 3d": 1.05, "Ge 4s": 0.039, "Ge 4p": 0.22, "C 2p": 0.088}}, "structure": {"cell": {"a": 3.136, "c": 12.293}, "sites": [["Nb", "2d", "1/3", "2/3", 0.0986], ["V", "2d", "1/3", "2/3", 0.4177], ["Ge", "2d", "1/3", "2/3", 0.7344], ["C", "1a", 0, 0, 0], ["C", "1b", 0, 0, 0.5]], "relaxed_in": "r²SCAN", "starting_structure": "a calculated one, made by putting other elements into a structure from the Materials Project or the Crystallography Open Database and relaxing it with the learned potential PET-OMat"}, "ground_state": {"method": "r²SCAN", "program": "our DFT code", "energy_above_hull_meV_per_atom": 41, "magnetic_order": "none"}, "notes_on_the_results": {"notes": ["Part of Nb 4d lies far down, among the s bands, which pull its lower mark down to −8.6 eV, so that isn't given as a value.", "Within 1.5 eV of the Fermi level the density of states, per eV and atom and averaged over about 0.1 eV, is highest (1.10) at +1.25 eV. Within 1.5 eV of the Fermi level it is lowest (0.32) at −1.35 eV."]}, "run_times": {"this_property": ["Our DFT code, r²SCAN single point with density of states (8 atoms, 507 k-points, 3,456-point k-mesh for the density of states): 12 s on 16 vCPUs (AMD EPYC)."]}}